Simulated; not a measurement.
{"series": "W in place of Al at the interfaces of CuAl2 (θ phase)", "what_changes": "the other material or the faces that meet", "about": "These values are gathered from the members' own records, and the series may have further members that aren't given here. A pair of members is compared in the methods that have both. The methods disagree on it if two put it in opposite orders, each by more than any stated margin, and it's otherwise too close to tell if one is within that margin. Signs are counted likewise. A percentage is null where the mean size is within the margin. Agreement between methods doesn't show that they're right.", "quantities": [{"quantity": "segregation energy, in eV: the guest's lowest form at the interface less its lowest in the bulk, so negative where it's bound", "methods_and_checks": ["r²SCAN relaxations, from a learned potential's search, with the other methods as single points on those structures, scaled to their own lattices. They're at 0 K, with one guest in a small periodic cell. A guest is kept to its named sort of site, in the bulk too, though it may prefer another. In our tests on 6 cases at interfaces, twice the area moved the lowest segregation energy by 0.04 eV on average (8% of the mean size, and at most 0.11 eV), and the change in the work of separation by 0.07 eV on average (8% of the mean size, and at most 0.18 eV). Harder searches on other potentials found a form over 0.05 eV lower, in the bulk or at the interface, in none of 20 random cases, and on the faces in 4 of 20. None of those tests had a compound wire or SiO2. Too few measurements could be compared to pass or fail our segregation energies at interfaces. Against the only one, a loosely measured enthalpy at Al's interface with Al₂O₃, r²SCAN bound the guest too weakly, by 57% of the measured size."], "members": [{"member": "coincidence interface of Al-terminated θ-CuAl2(001) with Ti(0001)", "note": "In r²SCAN, at the interface, the cell without the guest is magnetic, which may be an artefact.", "r²SCAN": -0.86, "PBEsol": -0.87, "RPBE": -0.85}, {"member": "coincidence interface of Al-terminated θ-CuAl2(001) with Ta-terminated WC-type TaN(0001)", "note": "Unlike atoms of the wire have changed places beside the clean interface, so some may lie on the other element's sites. Sites here are named by their atoms in the clean cell. So a guest or vacancy in such an atom's place is really on the other sublattice, and its binding includes that antisite's removal, while the other element in its place restores the crystal's order.", "r²SCAN": -0.88, "PBEsol": -0.85, "RPBE": -0.84}, {"member": "coincidence interface of Al-terminated θ-CuAl2(001) with O-terminated α-quartz SiO2(0001)", "r²SCAN": -0.13, "PBEsol": -0.17, "RPBE": -0.21}], "agreement": {"margin": 0.05, "all methods": {"on_each_member's_sign": {"agree": 3, "disagree": 0}, "on_each_pair's_order": {"agree": 2, "disagree": 0, "too_close_to_tell": 1}}, "PBEsol against r²SCAN": {"on_each_member's_sign": {"agree": 3, "disagree": 0}, "on_each_pair's_order": {"agree": 2, "disagree": 0, "too_close_to_tell": 1}, "mean_difference": -0.00667, "mean_absolute_difference_as_percent_of_the_mean_size": 4.3, "mean_absolute_difference_in_changes_between_members_as_percent_of_their_mean_size": 9.3}, "RPBE against r²SCAN": {"on_each_member's_sign": {"agree": 3, "disagree": 0}, "on_each_pair's_order": {"agree": 2, "disagree": 0, "too_close_to_tell": 1}, "mean_difference": -0.01, "mean_absolute_difference_as_percent_of_the_mean_size": 7.0, "mean_absolute_difference_in_changes_between_members_as_percent_of_their_mean_size": 16.0}}}, {"quantity": "change in the ideal work of separation, in eV for each guest, when the interface is parted into two free faces, with the guest on the face of the wire", "methods_and_checks": ["r²SCAN relaxations, from a learned potential's search, with the other methods as single points on those structures, scaled to their own lattices. They're at 0 K, with one guest in a small periodic cell. A guest is kept to its named sort of site, in the bulk too, though it may prefer another. In our tests on 6 cases at interfaces, twice the area moved the lowest segregation energy by 0.04 eV on average (8% of the mean size, and at most 0.11 eV), and the change in the work of separation by 0.07 eV on average (8% of the mean size, and at most 0.18 eV). Harder searches on other potentials found a form over 0.05 eV lower, in the bulk or at the interface, in none of 20 random cases, and on the faces in 4 of 20. None of those tests had a compound wire or SiO2. This sort missed its lab check, of the sign of a guest's effect on adhesion. With the guest in the lowest form that counted on either face, r²SCAN (in some cases r²SCAN+rVV10) had the right sign in 12 of 13 cases where it lowers a measured adhesion, and in 6 of 11 where it raises one (3 of 11 before we found values on oxides' faces unsound, and stopped counting them). With the guest kept on the wire's face those were 9 of 13 and 9 of 11. Most of the measurements are loose, and a bare face can be far more reactive than a real one."], "members": [{"member": "coincidence interface of Al-terminated θ-CuAl2(001) with Ti(0001)", "note": "In r²SCAN, at the interface, the cell without the guest is magnetic, which may be an artefact. In r²SCAN, PBEsol and RPBE, on the faces, the cell without the guest is magnetic, and the guest can change its moments. The clean CuAl2 parts more easily within itself, so this isn't where the joint would break, and its own atoms may also gain by staying on the other face. So its faces are metastable, and the value of a guest that disturbs them is unsure by up to about 0.3 eV.", "r²SCAN": 1.0, "PBEsol": 0.98, "RPBE": 0.97}, {"member": "coincidence interface of Al-terminated θ-CuAl2(001) with Ta-terminated WC-type TaN(0001)", "note": "A form on the faces that relaxed about 0.1 eV lower isn't counted, since in it the host slid or rebuilt. In r²SCAN, on the faces, the cell without the guest is magnetic, which may be an artefact. The clean CuAl2 parts more easily within itself, so this isn't where the joint would break, and its own atoms may also gain by staying on the other face. So its faces are metastable, and the value of a guest that disturbs them is unsure by up to about 1.5 eV. Unlike atoms of the wire have changed places beside the clean interface, so some may lie on the other element's sites. Sites here are named by their atoms in the clean cell. So a guest or vacancy in such an atom's place is really on the other sublattice, and its binding includes that antisite's removal, while the other element in its place restores the crystal's order.", "r²SCAN": -0.85, "PBEsol": -0.75, "RPBE": -0.71}, {"member": "coincidence interface of Al-terminated θ-CuAl2(001) with O-terminated α-quartz SiO2(0001)", "note": "In r²SCAN, PBEsol and RPBE, on the faces, the cell without the guest is magnetic, and the guest can change its moments. The clean CuAl2 parts more easily within itself, so this isn't where the joint would break, and its own atoms may also gain by staying on the other face. So its faces are metastable, and the value of a guest that disturbs them is unsure by up to about 2.6 eV. The bare oxygen-rich face is far more reactive than a real one, and the lowest way of pairing its oxygens wasn't searched for.", "r²SCAN": 0.1, "PBEsol": 0.09, "RPBE": 0.13}], "agreement": {"margin": 0.05, "all methods": {"on_each_member's_sign": {"agree": 3, "disagree": 0}, "on_each_pair's_order": {"agree": 3, "disagree": 0}}, "PBEsol against r²SCAN": {"on_each_member's_sign": {"agree": 3, "disagree": 0}, "on_each_pair's_order": {"agree": 3, "disagree": 0}, "mean_difference": 0.0233, "mean_absolute_difference_as_percent_of_the_mean_size": 6.7, "mean_absolute_difference_in_changes_between_members_as_percent_of_their_mean_size": 6.5}, "RPBE against r²SCAN": {"on_each_member's_sign": {"agree": 3, "disagree": 0}, "on_each_pair's_order": {"agree": 3, "disagree": 0}, "mean_difference": 0.0467, "mean_absolute_difference_as_percent_of_the_mean_size": 10.3, "mean_absolute_difference_in_changes_between_members_as_percent_of_their_mean_size": 9.2}}}, {"quantity": "change in the ideal work of separation, in eV for each guest, when the interface is parted into two free faces, with the guest on the face of the other material", "methods_and_checks": ["r²SCAN relaxations, from a learned potential's search, with the other methods as single points on those structures, scaled to their own lattices. They're at 0 K, with one guest in a small periodic cell. A guest is kept to its named sort of site, in the bulk too, though it may prefer another. In our tests on 6 cases at interfaces, twice the area moved the lowest segregation energy by 0.04 eV on average (8% of the mean size, and at most 0.11 eV), and the change in the work of separation by 0.07 eV on average (8% of the mean size, and at most 0.18 eV). Harder searches on other potentials found a form over 0.05 eV lower, in the bulk or at the interface, in none of 20 random cases, and on the faces in 4 of 20. None of those tests had a compound wire or SiO2. This sort missed its lab check, of the sign of a guest's effect on adhesion. With the guest in the lowest form that counted on either face, r²SCAN (in some cases r²SCAN+rVV10) had the right sign in 12 of 13 cases where it lowers a measured adhesion, and in 6 of 11 where it raises one (3 of 11 before we found values on oxides' faces unsound, and stopped counting them). With the guest kept on the wire's face those were 9 of 13 and 9 of 11. Most of the measurements are loose, and a bare face can be far more reactive than a real one."], "members": [{"member": "coincidence interface of Al-terminated θ-CuAl2(001) with Ti(0001)", "note": "In r²SCAN, at the interface, the cell without the guest is magnetic, which may be an artefact. In r²SCAN, PBEsol and RPBE, on the faces, the cell without the guest is magnetic, and the guest can change its moments. The clean CuAl2 parts more easily within itself, so this isn't where the joint would break, and its own atoms may also gain by staying on the other face. So its faces are metastable, and the value of a guest that disturbs them is unsure by up to about 0.3 eV.", "r²SCAN": 2.38, "PBEsol": 2.55, "RPBE": 2.16}, {"member": "coincidence interface of Al-terminated θ-CuAl2(001) with Ta-terminated WC-type TaN(0001)", "note": "A form on the faces that relaxed about 0.1 eV lower isn't counted, since in it the host slid or rebuilt. In r²SCAN, on the faces, the cell without the guest is magnetic, which may be an artefact. The clean CuAl2 parts more easily within itself, so this isn't where the joint would break, and its own atoms may also gain by staying on the other face. So its faces are metastable, and the value of a guest that disturbs them is unsure by up to about 1.5 eV. Unlike atoms of the wire have changed places beside the clean interface, so some may lie on the other element's sites. Sites here are named by their atoms in the clean cell. So a guest or vacancy in such an atom's place is really on the other sublattice, and its binding includes that antisite's removal, while the other element in its place restores the crystal's order.", "r²SCAN": 1.66, "PBEsol": 1.92, "RPBE": 1.3}], "agreement": {"margin": 0.05, "all methods": {"on_each_member's_sign": {"agree": 2, "disagree": 0}, "on_each_pair's_order": {"agree": 1, "disagree": 0}}, "PBEsol against r²SCAN": {"on_each_member's_sign": {"agree": 2, "disagree": 0}, "on_each_pair's_order": {"agree": 1, "disagree": 0}, "mean_difference": 0.215, "mean_absolute_difference_as_percent_of_the_mean_size": 10.6, "mean_absolute_difference_in_changes_between_members_as_percent_of_their_mean_size": 12.5}, "RPBE against r²SCAN": {"on_each_member's_sign": {"agree": 2, "disagree": 0}, "on_each_pair's_order": {"agree": 1, "disagree": 0}, "mean_difference": -0.29, "mean_absolute_difference_as_percent_of_the_mean_size": 14.4, "mean_absolute_difference_in_changes_between_members_as_percent_of_their_mean_size": 19.4}}}]}